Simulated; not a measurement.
{"formula": "Ba2SrAu3", "space_group": "P-3m1", "property": "plasma frequency and Fermi velocity", "method": {"name": "r²SCAN", "program": "The DFT code and BoltzTraP2 26.3.1", "known_error": "In our tests on 28 metals, its plasma frequencies missed the measured ones by 13% in the median and were mostly too high, most of all in the magnets Fe and FeSn, at 1.7 and 2.6 times the measured."}, "notes": ["BoltzTraP2 interpolated the bands from 1103 irreducible k-points. The sums over the Fermi surface are at 300 K, without spin–orbit coupling. The plasma frequency is Drude's, unscreened. All electrons are taken to have one mean free path λ, which isn't calculated. Correlations that make electrons heavier are left out."], "values": {"plasma_frequency_eV": 3.94, "rms_fermi_velocity_1e5_m_per_s": 4.99, "resistivity_times_mean_free_path_1e-16_ohm_m2": 16.7, "lowest_plasma_frequency_eV": 3.81, "highest_plasma_frequency_eV": 4.01, "resistivity_times_mean_free_path_along_best_axis_1e-16_ohm_m2": 16.0, "resistivity_times_mean_free_path_along_worst_axis_1e-16_ohm_m2": 18.3}, "structure": {"cell": {"a": 5.562, "c": 13.624}, "sites": [["Ba", "1a", 0, 0, 0], ["Ba", "1b", 0, 0, 0.5], ["Ba", "2d", "1/3", "2/3", 0.1698], ["Sr", "2d", "1/3", "2/3", 0.6636], ["Au", "2c", 0, 0, 0.255], ["Au", "2d", "1/3", "2/3", 0.4165], ["Au", "2d", "1/3", "2/3", 0.9106]], "relaxed_in": "r²SCAN", "starting_structure": "a calculated one from the Alexandria database"}, "ground_state": {"method": "r²SCAN", "program": "dft", "energy_above_hull_meV_per_atom": 45, "magnetic_order": "none"}, "notes_on_the_results": {"notes": ["The plasma frequency is 4.01 eV in the ab plane and 3.81 along c, with a root mean square of 3.94. On their own k-mesh, these sums have 0.73 states per eV and atom at the Fermi level.", "The resistivity times λ is 16.0 × 10⁻¹⁶ Ω m² in the ab plane and 18.3 along c, with a harmonic mean of 16.7."]}, "run_times": {"this_property": ["r²SCAN single point with band energies, 10 runs (12 atoms, 144 k-points): from 12 s (bands at 31 k-points) to 50 s (bands at 551 k-points) on 16 vCPUs (AMD EPYC), summing to 5.7 min.", "BoltzTraP2, band interpolation and Boltzmann transport, 5 runs (12 atoms, 7 bands): from 3 s (31 irreducible k-points) to 9 s (1,103 irreducible k-points) on 4 vCPUs (AMD EPYC), summing to 25 s.", "Together these used 93 vCPU-minutes."]}}